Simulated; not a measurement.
{"formula": "Ca2ICl3", "space_group": "C2/m", "property": "spin–orbit splittings at the band edges", "method": {"name": "r²SCAN with spin–orbit coupling", "program": "dft", "known_error": "In our tests on 11 semiconductors with no atom heavier than tellurium, r²SCAN's split-off energies were typically 5% under the measured ones (in Carrier and Wei, arXiv:cond-mat/0403409), while its gaps are usually too narrow, and its spin splittings have had only one test against measurement (Sakano et al., arXiv:1205.3005)."}, "notes": ["The bands, and so the gap, were made self-consistent with spin–orbit coupling, with no atom moved.", "The crystal has an inversion, which with time reversal keeps every level twofold, so no band's spins are split.", "Coordinates of k are in the reciprocal axes of the conventional cell.", "The remaining notes are on the crystal's structure and ground state.", "The gap of a halide in r²SCAN+rVV10 is typically 25 to 35% too narrow, by our tests.", "With spin–orbit coupling a gap in r²SCAN+rVV10 is usually too narrow, so it needn't be nearer the real one than the gap without."], "caution": "The crystal's structure or ground state is in some doubt; see the notes after the results.", "structure": {"cell": {"a": 14.465, "b": 4.19, "c": 14.397, "beta": 121.17}, "sites": [["Ca", "4i", 0.26, 0, 0.1288], ["Ca", "4i", 0.2437, 0, 0.6175], ["I", "4i", 0.102, 0, 0.2153], ["Cl", "4i", 0.1355, 0, 0.7271], ["Cl", "4i", 0.3636, 0, 0.5173], ["Cl", "4i", 0.3542, 0, 0.0071]], "relaxed_in": "r²SCAN+rVV10", "starting_structure": "a calculated one from the Alexandria database"}, "values": {"r²SCAN_gap_without_the_coupling_eV": 4.57, "r²SCAN_gap_with_the_coupling_eV": 4.41, "valence_top_at": "Γ", "conduction_bottom_at": "zone-boundary point k = (1, 0, −1)", "valence_spin_splitting_meV": 0, "valence_spin_splitting_coefficient_α_eV_Å": 0, "conduction_spin_splitting_meV": 0, "conduction_spin_splitting_coefficient_α_eV_Å": 0}, "ground_state": {"method": "r²SCAN+rVV10", "program": "dft", "energy_above_hull_meV_per_atom": 38, "magnetic_order": "none"}, "notes_on_the_results": {"notes": ["Without the coupling, neither edge is a threefold level that lies clear of the other bands, so no split-off energy is given.", "The remaining notes are on the crystal's structure and ground state.", "The crystal's relaxation moved far from the starting structure."]}, "run_times": {"this_property": ["r²SCAN single point, 2 runs (12 atoms): 14 s (36 k-points) and 26 s (108 k-points) on 4 vCPUs (Intel Xeon).", "r²SCAN single point with band energies (12 atoms, 36 k-points, bands at 52 k-points): 10 s on 16 vCPUs (Intel Xeon).", "r²SCAN single point with band energies (12 atoms, 36 k-points, bands at 16 k-points): 41 s on 4 vCPUs (Intel Xeon).", "r²SCAN+SOC single point with band energies (12 atoms, 36 k-points, with a search for the band edges over many further k-points): 33 s on 16 vCPUs (Intel Xeon).", "Together these used 17 vCPU-minutes."]}}